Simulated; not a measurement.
{"step": "NH3* → NH2* + H*", "covered_by": "NH*, 8 in the cell, or 7.8 a nm²", "face": "Ir(111)", "about": "Part of a network of reactions for the thermal atomic layer deposition of Ir on itself. The slab was cut from the crystal at rev-vdW-DF2's lattice (a = 3.859 Å), and is 11.1 Å thick, with its lowest 67% of atoms held. In rev-vdW-DF2's tests of this slab with Cl, CO and an adatom, a finer k-mesh than the energies' moved an energy of adsorption by up to 0.02 eV (1.0%), a wider cell (where the site was the same) by 0.05 eV (2.3%), and more held layers by 0.06 eV (2.9%), where the percentages are of those energies' mean size.", "method": "Plane-wave PAW DFT in our DFT code. rev-vdW-DF2 made the structures and vibrations, from starts that learned potentials proposed, and r²SCAN+rVV10, optB88-vdW and RPBE are single points on those structures. optB88-vdW is close kin to rev-vdW-DF2, so their agreement shows little. RPBE has no dispersion, so it binds large fragments too weakly, to the slab and to each other. A star marks what is adsorbed. Energies are electronic, with no zero-point energy unless they say so. PET-MAD ran with D3 dispersion. The slab is Ir96, with its lowest 64 atoms held, in a cell of 1.03 nm² by 27.5 Å, with a dipole correction. Its k-mesh is 2×2 shifted for structures and 3×3 shifted for energies, which are extrapolated from a Gaussian smearing of 0.2 eV. Each energy had a search for lower electronic states. rev-vdW-DF2's also tested for a magnet, and the other methods have spin only where it found one. In a bond or a structure the slab's atoms are marked (s) and the layer's (l), and z is from the slab's highest atom under the layer alone. Atoms count as bonded within 1.22 times the sum of their covalent radii plus 0.1 Å, and hollows of different stacking aren't told apart. Wavenumbers are with the slab held still, so by the reduced mass the stretch of a bond to one of its atoms is too low, by up to about half where that atom is much the lighter. The layer is held still too, so the stretch of a heavy atom's bond to one of its light atoms can be several times too low. The layer's copies are spectators, and whatever the equation names is added to them. Every structure has that same count, which stay whole on the slab but are arranged anew, and its energy is taken against the layer alone, as its own search arranged it, which needn't be the lowest way. What is added can squeeze the spectators into the rest of a small cell, which can cost more than on a wide face at this coverage. Only a metal atom that is added, bare or in a complex, may bond to spectators, and not if one of its ligands is their like. Any other bond to one counts as another species, and so as another step. Whether such a layer would form, or last at a process's temperature, isn't tested here. Each reactant and product is at its lowest found, in a cell of its own with the whole layer.", "the_layer_alone_in_rev-vdW-DF2": {"copies_by_their_bonds": {"N to 3 Ir": 8}}, "search": "The learned potential PET-MAD began 18 scans and 40 guesses with the bonds half made, tried tops in 64 further arrangements of the spectators, and refined the lowest. DFT tried 3 of its lowest paths, and a lower one may exist. Moves between sites, of the spectators too, are taken to be faster than the step.", "known_errors": ["Against 15 barriers of small molecules on Ru, Rh, Ir and NiAl, derived from measurements (three are those of functionals that match molecular beams, one of them RPBE), the mean absolute error was 0.41 eV (46% of the mean size) in rev-vdW-DF2, 0.50 (55%) in r²SCAN+rVV10, 0.35 (39%) in optB88-vdW and 0.16 (18%) in RPBE. On average rev-vdW-DF2 put the 7 from the gas 0.56 eV (77%) too low, the 5 splittings on the surface 0.29 eV (31%) too low and the 3 recombinations 0.28 eV (22%) too high. In rev-vdW-DF2, 29 differences between them of over 0.2 eV (0.87 on average) were 58% off, and 86% had the right sign. So rev-vdW-DF2 missed our pass mark (0.2 eV and 25%, with differences under 50% off and 85% right in sign). RPBE met it. Trends between faces are barely tested. No measured case had a halogen, a precursor or a large ligand, or was on Mo or a silicide.", "That check is of clean faces. Among spectators only two values were checked, water's binding among O on Ru and CO's barrier to burning among O on Rh (with 0.44 of a layer, against the measured 0.5), and the mean absolute error was 0.18 eV (20% of the mean size) in rev-vdW-DF2, 0.33 (37%) in r²SCAN+rVV10, 0.18 (21%) in optB88-vdW and 0.27 (30%) in RPBE. These are too few for a pass.", "A lower arrangement may exist. A fragment that is no step's reactant has seldom had such a start.", "Of 161 random states and tops on covered faces, a search twice as long from another seed found one lower by over 0.1 eV for 29 (18%), by 1.12 eV at most, and only a higher one for 25. It found one for 1 of the 2 that had none.", "In 14 random cases with no spin in the narrower cells, VASP's r²SCAN+rVV10 gave the saddles' heights over their two ends within 0.008 eV of this program's on average (1.0% of their mean size), and 0.04 eV at worst."], "outcome": "The top is a saddle that was converged on DFT's forces, with a negative curvature along its mode. DFT relaxations from its two sides gave the structures before and after it. Those could stop at 0.05 eV/Å, so either may be a shelf and no true minimum.", "top_above_the_reactants_eV": {"covered": {"rev-vdW-DF2": 1.21, "r²SCAN+rVV10": 1.21, "optB88-vdW": 1.26, "RPBE": 1.25, "range": "0.05 eV, 4% of their mean size (0.05 eV without RPBE)"}, "clean": {"rev-vdW-DF2": 1.32, "r²SCAN+rVV10": 1.41, "optB88-vdW": 1.33, "RPBE": 1.38}}, "top_above_the_free_molecule_eV": {"covered": {"r²SCAN+rVV10": 0.34, "optB88-vdW": 0.61, "RPBE": 1.37, "signs": "agree"}, "clean": {"rev-vdW-DF2": 0.01, "r²SCAN+rVV10": -0.07, "optB88-vdW": 0.05, "RPBE": 0.64}}, "top_above_the_products_eV": {"covered": {"rev-vdW-DF2": 0.87, "r²SCAN+rVV10": 0.95, "optB88-vdW": 0.93, "RPBE": 0.8, "range": "0.15 eV, 17% of their mean size (0.08 eV without RPBE)"}, "clean": {"rev-vdW-DF2": 1.02, "r²SCAN+rVV10": 1.16, "optB88-vdW": 1.0, "RPBE": 0.94}}, "reaction_energy_eV": {"covered": {"rev-vdW-DF2": 0.34, "r²SCAN+rVV10": 0.26, "optB88-vdW": 0.33, "RPBE": 0.45, "range": "0.19 eV, 55% of their mean size (0.08 eV without RPBE)", "signs": "agree"}, "clean": {"rev-vdW-DF2": 0.3, "r²SCAN+rVV10": 0.25, "optB88-vdW": 0.33, "RPBE": 0.44}}, "rise_of_the_top_from_the_clean_face_eV": {"r²SCAN+rVV10": 0.41, "optB88-vdW": 0.56, "RPBE": 0.73, "signs": "agree"}, "rates": {"about": "By transition-state theory, at kT/h over the highest in free energy of the top and the two sides, with no tunnelling, diffusion or count of equivalent paths. Where two fragments meet, a constant is per site, and is to be multiplied by both coverages. The adsorbate's atoms vibrate harmonically on a rigid slab, with imaginary modes and those under 50 cm⁻¹ raised to that, which understates the entropy of what is loosely bound. They leave out the layer's own vibrations and the entropy of its arrangements.", "°C": [200, 300, 400], "forward": {"rev-vdW-DF2_zero_point_change_to_the_top_eV": -0.19, "rev-vdW-DF2_prefactor_over_the_top_at_300_°C_per_s": "2.0e+12", "log10_rate_constant_per_s": {"rev-vdW-DF2": [1.5, 3.4, 4.7], "r²SCAN+rVV10": [1.4, 3.3, 4.7], "optB88-vdW": [0.9, 2.9, 4.4], "RPBE": [1.0, 3.0, 4.4], "range": [0.6, 0.5, 0.3], "range_without_RPBE": [0.6, 0.5, 0.3]}}, "backward": {"rev-vdW-DF2_zero_point_change_to_the_top_eV": -0.04, "rev-vdW-DF2_prefactor_over_the_top_at_300_°C_per_s": "3.8e+12", "log10_rate_constant_per_s": {"rev-vdW-DF2": [3.7, 5.3, 6.4], "r²SCAN+rVV10": [2.8, 4.5, 5.7], "optB88-vdW": [3.1, 4.8, 5.9], "RPBE": [4.5, 5.9, 6.9], "range": [1.7, 1.4, 1.2], "range_without_RPBE": [0.9, 0.8, 0.7]}}, "from_the_gas": {"about": "Of an ideal gas that is trapped at every collision, and then either leaves or takes this step, on 15 sites a nm². It assumes a free way to where the path begins, which may be a ready hole in the layer, so the real chance may be orders of magnitude lower.", "collisions_per_site_and_s_at_10_Pa": [20000.0, 18000.0, 16000.0], "log10_chance_per_collision_if_the_way_in_is_free": {"rev-vdW-DF2": [-8.5, -7.6, -6.9], "r²SCAN+rVV10": [-6.2, -5.7, -5.3], "optB88-vdW": [-9.1, -8.1, -7.3], "RPBE": [-17.2, -14.8, -13.0], "range": [11.0, 9.1, 7.7], "range_without_RPBE": [2.9, 2.4, 2.0]}}}, "in_rev-vdW-DF2": {"apart": {"NH3*": "N to 1 Ir", "H*": "H to 1 Ir", "NH2*": "N to 1 Ir"}, "along_the_path": {"before": {"eV_against_the_top_on_the_structures_mesh": -1.09, "parting_N1–H4_Å": 1.02, "bonded": "N to 1 Ir"}, "top": {"eV_against_the_top_on_the_structures_mesh": 0.0, "parting_N1–H4_Å": 1.65, "bonded": "N to 1 Ir; H to 1 Ir"}, "after": {"eV_against_the_top_on_the_structures_mesh": -0.25, "parting_N1–H4_Å": 2.73, "bonded": "N to 1 Ir; H to 1 Ir"}}, "at_the_top": {"bonds_to_the_slab_Å": {"N1–Ir(s)": [2.1], "H4–Ir(s)": [1.68]}, "own_bonds_Å": {"N1–H2": 1.02, "N1–H3": 1.02}, "bader_charge_e": -0.2, "bader_charges_e": {"N1": -1.0, "H2": 0.32, "H3": 0.32, "H4": 0.15}, "work_function_eV": {"the_layer_alone": 2.9, "with_it": 2.92}, "wavenumbers_cm-1": "363i 190 307 428 487 683 791 850 1306 1467 3319 3429", "to_the_nearest_spectators_Å": ["H4–N(l) 2.31", "H4–N(l) 2.52", "N1–N(l) 3.10"], "structure_Å": "N1 0.00 0.00 1.96; H2 0.89 -0.31 2.35; H3 -0.22 0.93 2.34; H4 -1.07 -1.09 1.32; Ir(s) 0.17 0.11 -0.13; Ir(s) -1.28 -2.13 0.02; N(l) 0.15 -3.03 1.08; N(l) -2.66 -3.04 1.17; N(l) -2.53 1.60 1.15"}}, "notes": ["In RPBE the reactant lies above the free molecule at this structure, so barriers and rates from that state mean little there."], "run_times": ["a search for a fragment's layers with the learned potential PET-MAD (136 atoms): 1,955 s on 16 vCPUs (AMD EPYC).", "anneals by molecular dynamics, and relaxations with a learned potential, and not DFT (112 atoms): 103 s on one shared H100.", "relaxations with a learned potential, and not DFT (112 atoms): 1 s on one shared H100.", "rev-vdW-DF2 relaxation of a slab in our DFT code, 5 runs (112 atoms): 80 to 111 s each on 16 vCPUs (AMD EPYC, Intel Xeon).", "rev-vdW-DF2 single point on a slab in our DFT code, with a search for lower electronic states, 3 runs (112 to 116 atoms): 135 to 690 s each on 16 vCPUs (AMD EPYC, Intel Xeon).", "a search for a fragment's poses with the learned potential PET-MAD (100 atoms): 77 s on 16 vCPUs (AMD EPYC).", "a search for a step's saddles with the learned potential PET-MAD, 2 runs (100 to 116 atoms): 969 to 1,636 s each on 16 vCPUs (AMD EPYC, Intel Xeon).", "a search for a fragment's poses among spectators with the learned potential PET-MAD (116 atoms): 320 s on 16 vCPUs (Intel Xeon).", "rev-vdW-DF2 search for a saddle and its ends in our DFT code, with the learned potential PET-MAD choosing the steps (116 atoms): 1,141 s on 16 vCPUs (AMD EPYC).", "r²SCAN+rVV10 single point on a slab in our DFT code, with a search for lower electronic states, 2 runs (112 to 116 atoms): 229 to 852 s each on 16 vCPUs (AMD EPYC, Intel Xeon).", "optB88-vdW single point on a slab in our DFT code, with a search for lower electronic states, 2 runs (112 to 116 atoms): 57 to 311 s each on 16 vCPUs (AMD EPYC, Intel Xeon).", "RPBE single point on a slab in our DFT code, with a search for lower electronic states, 2 runs (112 to 116 atoms): 57 to 80 s each on 16 vCPUs (AMD EPYC).", "rev-vdW-DF2 force constants of an adsorbate by finite differences in our DFT code (116 atoms): 1,109 s on 16 vCPUs (Intel Xeon)."]}